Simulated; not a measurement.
{"formula": "TiHg", "space_group": "P4/mmm", "property": "phonon-limited electrical resistivity", "method": {"name": "An attempt at harmonic phonons and their coupling to each spin's electrons by linear response in PBEsol, without spin–orbit coupling", "program": "dft", "known_error": "It leaves out magnons and disorder of the spins, and in our tests it gave 0.24 to 0.79 times the measured resistivities of seven magnets that are ordered at 300 K, and Fe's current a polarisation of 21%, against 77% measured in a film (arXiv:2412.20531)."}, "notes": ["It's in PBEsol since we don't run r²SCAN's linear response on magnets.", "The remaining notes are on the crystal's structure and ground state.", "r²SCAN can give a metal moments that are too large, or that the real one lacks, and can choose the wrong order."], "values": {"resistivity_300K_microohm_cm": null}, "structure": {"cell": {"a": 3.013, "c": 4.099}, "sites": [["Ti", "1a", 0, 0, 0], ["Hg", "1d", 0.5, 0.5, 0.5]], "relaxed_in": "r²SCAN", "starting_structure": "a measured one from the Crystallography Open Database"}, "ground_state": {"method": "r²SCAN", "program": "dft", "energy_above_hull_meV_per_atom": 0, "magnetic_order": "antiferromagnetic"}, "notes_on_the_results": {"notes": ["No value is given. PBEsol loses its moments, so the response would be of another state than the ground state's. Either state may be the real one."]}, "run_times": {"this_property": ["PBEsol single point (4 atoms, 128 k-points, spin-polarised): 4 s on 4 vCPUs (Intel Xeon 6975P-C).", "PBEsol relaxation (4 atoms, 486 k-points, spin-polarised, 5 steps): 18 s on 4 vCPUs (Intel Xeon).", "PBEsol relaxation (4 atoms, 2,904 k-points, spin-polarised, 7 steps): 16 s on 16 vCPUs (Intel Xeon).", "Together these used 5.7 vCPU-minutes."]}}